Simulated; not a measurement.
{"film": "amorphous In–Zn oxide (In:Zn = 1:2)", "defect": "one added H", "method": "Plane-wave PAW DFT in VASP 6.6.1, with the potentials In_d, Ga_d_GW, Zn, O and H, at 450 eV, in a periodic amorphous cell of about 72 metal atoms, made self-consistent at the one k-point (¼, ¼, ¼). Each run begins with a rough one in PBEsol, which in a charged cell gives a BRMIX warning, as it starts from neutral atoms. Every run is a single point at a structure that r²SCAN relaxed in our DFT code, in a cell that a learned potential had quenched. A defect's structure is a minimum from a search about one site. It needn't be the lowest there, nor its charge the stable one. The cell has one defect for about 100 O, and a uniform background cancels any charge. Its O are matched to the perfect film's by the least movement, which also names any vacant site, and a distance from the defect is from the nearest of that site and its H. r²SCAN and LAK are meta-GGAs, and HSE06 is a screened hybrid. A shift is a core electron's binding energy, as XPS sees it, less its element's mean in the perfect cell. An initial-state shift has no hole, and is that of the depth of r²SCAN's 1s level, for the metals too. A shift with the hole comes from the cost in total energy of taking an electron from one atom's O 1s, In 3d, Ga 2p or Zn 2p shell and out of the cell, while the valence electrons relax, without spin, and the atoms and the other core electrons are held. That cost less the 1s level's depth is set against its mean over eight O, or two atoms of that metal, drawn at random from the perfect cell, and the difference is added to the initial-state shift. A defect's cell is aligned with the perfect one on the levels of the half of the atoms that lie furthest from the defect. The atoms described are any hydroxyl's O, the nearest metal to any H on metal and, where electrons are trapped, the nearby metal or pair of metals whose spheres gain most s electrons in r²SCAN. Beside an H, those must also match the metals that hold the electrons in our DFT code. If that leaves no O or no metal, the most changed one is added, which is that within 4 Å whose 1s level the defect moves most, up or down. In, Ga and Zn count as bonded to O within 2.65, 2.35 and 2.5 Å, and to H within 2.45, 2.2 and 2.25, and H to O within 1.3.", "film's_making": "The film is modelled by 7 cubic, periodic and stoichiometric cells of 156 atoms, with no surface and no hydrogen of their own. A learned potential cooled each from a melt, at 10 K/ps from 1,900 to 700 K, at no pressure. 1 more of this film's cells was dropped for beginning to crystallise. r²SCAN relaxed the cells to zero pressure, though a cube keeps a shear stress of about 1 GPa, and aged them: it put a vacancy (neutral, and +2) or a proton at each O, or a hydride beside each metal atom, relaxed, undid that and relaxed again, and kept any form that was over 0.04 eV lower with no O–O or metal–metal bond. A wider search can still find lower ones. A sputtered or ALD film isn't made so, and its structure may differ.", "known_errors": "An initial-state shift can have the wrong sign beside a defect: in our first 450 or so defects, r²SCAN's hole added 0.4 to 1.0 eV at a hydroxyl, and took 0.3 to 1.0 eV from a metal with trapped electrons, 0.2 ± 0.1 from a hydride's metal and 0.1 ± 0.2 from an O beside a vacancy. Beside a charged defect that was alone, with no free carriers, the shifts would be roughly 0.2 eV higher for each positive charge and lower for each negative one, which can be 100% of them, and that isn't added. The few drawn atoms leave the zero of the shifts with a hole unsure by about 0.04 eV, or 8% of a shift of 0.5 eV. In five defects' cells, a cutoff of 600 eV or four k-points moved r²SCAN's shifts by at most 0.01 eV, or 2% of their mean size. Between gases, such shifts were within about 5% of those of PySCF with all electrons, though each metal had only two or three gases. No larger cell was tried, and no second code has repeated a film.", "lab_check": "Against hydroxyls' measured O 1s shifts in eight crystalline hydroxides and oxyhydroxides, r²SCAN's were 14% (0.16 eV) off on average, mostly too small, which passes our bar of 25%. LAK's and HSE06's were 12% off. In amorphous InGaZnO₄, ZnGa₂O₄ and ZnAl₂O₄, seven separations of O 1s from a metal's line, less the same in that metal's own oxide, were 92% (0.23 eV) off in r²SCAN, which misses that bar, though the sources themselves scatter by 0.1 to 0.3 eV. The shifts of metal–metal bonds in GaSe and InSe had the right sign and were 33% too small, but are too few for a test. No shift at a vacancy or a hydride was checked.", "series": "XPS shifts: added H atoms in amorphous In–Zn oxide (In:Zn = 1:2)", "cell": {"name": "cell 5, site 74", "atoms_with_no_defect": "In24 Zn48 O84", "side_Å": 12.48, "film's_density_g/cm³": 6.17}, "charge": "−1", "hydrogen_is": "a hydroxyl", "atoms_within_4_Å_of_the_defect_or_described_below,_by_their_numbers_in_this_cell,_xyz_in_Å": "H 156: 0.00 0.00 0.00; O 74: -0.30 -0.93 -0.14; O 100: 0.64 1.58 0.42; Zn 45: 1.30 -1.92 -0.51; Zn 70: 0.50 0.71 2.22; In 5: -2.05 -0.93 -1.36; In 1: -0.89 2.42 -0.80; O 149: -1.40 0.85 -2.19; Zn 26: 2.53 1.07 -0.06; O 148: 2.86 -0.84 -0.71; In 12: -2.39 0.40 1.96; O 129: 2.59 0.57 1.87; O 137: -2.52 2.12 0.54; O 138: -3.36 -0.45 0.11; O 141: 1.47 -2.81 1.31; Zn 62: -0.54 -2.93 1.71; O 154: -1.79 -1.67 2.47; O 113: 0.87 -0.63 3.59; Zn 64: 0.80 3.27 1.75; O 84: 0.58 3.11 -2.16; O 147: -1.62 -2.79 -2.13; In 8: 2.53 -1.46 2.56; In 11: 0.32 1.54 -3.61", "about_this_form": ["In r²SCAN this form's highest filled level lies over the conduction edge or within 0.3 eV of it, so in a larger cell the band may take its electrons.", "Its H is bonded as at charge +1, and metals nearby trap the two further electrons. Except in Ga-rich films with no In, such forms nearly always lie over their site's form at +1 in HSE06, even with the Fermi level at the conduction edge.", "The film doesn't go back once this defect is undone, so its changes include a lasting rearrangement."], "atoms": [{"line": "O 1s of atom 74", "is": "a hydroxyl's O", "neighbours_(and_how_many_O_each_metal_has)": "Zn at 1.92 Å (4 O), In at 2.14 Å (4 O); H at 0.984 Å", "from_the_defect_Å": 0.98, "in_the_perfect_film": "Zn at 1.92 Å (4 O), Zn at 1.99 Å (4 O), Zn at 2.08 Å (5 O), In at 2.10 Å (4 O)", "moved_from_there_Å": 0.54, "initial-state_shift_in_r²SCAN_eV": 0.64, "of_which_the_change_from_the_perfect_film_eV": 0.27, "shift_with_the_hole_eV": {"r²SCAN": 1.38, "LAK": 1.52, "HSE06": 1.37}}, {"line": "In 3d of atom 12", "is": "a metal with a share of the trapped electrons", "neighbours": "O at 2.16, 2.21, 2.24 and 2.25 Å; nearest metal Zn at 2.88 Å", "from_the_defect_Å": 3.12, "in_the_perfect_film": "O at 2.04, 2.07, 2.18, 2.18 and 2.28 Å; nearest metal Zn at 2.98 Å", "moved_from_there_Å": 0.3, "s_electrons_gained_in_r²SCAN": 0.15, "initial-state_shift_in_r²SCAN_eV": 0.27, "of_which_the_change_from_the_perfect_film_eV": 0.13, "shift_with_the_hole_eV": {"r²SCAN": -0.79, "LAK": -0.87, "HSE06": -1.01}}], "other_atoms_within_4_Å": {"columns": "the atom (and its neighbours), its distance from the defect in Å, its initial-state shift in r²SCAN, and the change in that from the perfect film, in eV", "rows": ["O 100 (InZn3, was In2Zn2) 1.75 0.20 0.33", "Zn 45 (4 O) 2.37 0.13 -0.01", "Zn 70 (4 O) 2.38 0.47 0.45", "In 5 (4 O) 2.63 0.35 -0.04", "In 1 (6 O) 2.70 -0.52 -0.32", "O 149 (In4) 2.73 0.04 -0.18", "Zn 26 (4 O) 2.75 -0.04 0.23", "O 148 (Zn4) 3.07 0.55 0.07", "O 129 (InZn3, was Zn4) 3.24 -0.42 -0.16", "O 137 (In3Zn) 3.34 0.02 0.34", "O 138 (In3Zn) 3.39 0.05 -0.17", "O 141 (InZn3) 3.43 0.19 0.22", "Zn 62 (4 O, was 5 O) 3.44 -0.04 -0.20", "O 154 (InZn3) 3.47 -0.17 -0.12", "O 113 (In2Zn2) 3.75 -0.07 -0.44", "Zn 64 (4 O, was 5 O) 3.80 0.52 0.77", "O 84 (In3, was In2Zn) 3.83 -0.49 -0.70", "O 147 (InZn3) 3.87 0.35 -0.12", "In 8 (5 O, was 4 O) 3.88 -0.22 -0.37", "In 11 (6 O) 3.94 0.23 -0.21"]}, "initial-state_shifts_in_r²SCAN_of_the_cell's_83_O_other_than_a_hydroxyl's": {"mean_change_from_the_perfect_film_of_the_11_within_4_Å_eV": -0.08, "greatest_eV": {"here": 0.66, "at_the_same_sites_in_the_perfect_film": 0.74}, "number_over_+0.8_eV": {"here": 0, "at_the_same_sites_in_the_perfect_film": 0}}, "rough_addition_to_the_shifts_beside_the_defect_if_it_were_alone,_with_no_background_or_free_carriers,_as_a_point_charge_in_the_film's_calculated_static_permittivity_eV": -0.19, "mean_seconds_for_one_hole_on_16_vCPUs,_with_the_last_two_starting_from_r²SCAN's_orbitals": {"the start in PBEsol": 180, "r²SCAN": 364, "LAK": 443, "HSE06": 1936}, "run_times": ["r²SCAN ground state, with core levels and field gradients, in VASP, 2 runs (156 to 157 atoms): 503 to 573 s each on 16 vCPUs (AMD EPYC).", "single points with a core hole in r²SCAN, then LAK, then HSE06, in VASP, 2 runs (157 atoms): 2,776 to 3,072 s each on 16 vCPUs (AMD EPYC).", "LAK ground state, with core levels and field gradients, in VASP (157 atoms): 769 s on 16 vCPUs (AMD EPYC).", "HSE06 ground state, with core levels and field gradients, in VASP (157 atoms): 3,428 s on 16 vCPUs (Intel Xeon)."]}